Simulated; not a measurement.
{"formula": "K2CoSe2", "space_group": "Ibam", "property": "phonon spectrum", "method": {"name": "harmonic phonons by finite displacements in r²SCAN+rVV10", "program": "The DFT code for the forces and phonopy 4.13 for the interpolation, with our own scripts for the force constants and sums", "known_error": "In our tests of r²SCAN on magnetic insulators, mostly with a U, the highest optical frequency at Γ, without any longitudinal shift, was typically 1% from the measured one and at worst 35% (17 crystals), and the entropy, which lacks the spins' part, up to 22% too low (4)."}, "notes": ["The force constants are from frozen waves at 5 distinct wavevectors, on a superlattice that is at least 12 Å across.", "The LO–TO splitting is from Born charges and ε∞ found by perturbation theory with PBEsol+U, on the crystal as relaxed in PBEsol+U, with a U of 3.32 eV on Co, so the longitudinal modes and the highest frequency are less sure than the rest.", "The optical frequencies at Γ are without the shift of the longitudinal modes.", "The sums over the modes are given whether or not the crystal survives to each temperature, and leave out anharmonicity, thermal expansion and the spins' part.", "An instability between the calculated wavevectors could be missed, as could a weak one to a uniform strain.", "The Debye temperature is that of a Debye spectrum with the same mean frequency, and can lie far from the usual one, which rests on the sound waves.", "The dispersion's lines are in the reciprocal axes of the conventional cell, and run from Γ up to the wave that doubles the primitive cell. A point with * is interpolated, which is least sure for the lowest branches, and can make a real mode imaginary. At ζ = 0 the longitudinal modes have their shift for that direction.", "Wavevectors q are in the reciprocal axes of the conventional cell. After ≡ comes the shortest equivalent one.", "The remaining notes are on the crystal's structure and ground state.", "Without a U, the gap in r²SCAN+rVV10 of a compound with moments on an open d shell can be several times too narrow.", "r²SCAN+rVV10 can choose the wrong magnetic order, or give one to a crystal that really has none."], "structure": {"cell": {"a": 6.852, "b": 13.048, "c": 6.302}, "sites": [["K", "8j", 0.1692, 0.3551, 0], ["Co", "4a", 0, 0, 0.25], ["Se", "8j", 0.1871, 0.1033, 0]], "relaxed_in": "r²SCAN+rVV10", "starting_structure": "a calculated one from the Materials Project"}, "values": {"has_imaginary_modes": false, "highest_frequency_cm-1": 245, "optical_frequencies_at_gamma_cm-1": [64, 80, 86, 87, 91, 94, 98, 104, 104, 107, 108, 111, 115, 118, 122, 133, 139, 141, 147, 164, 183, 191, 191, 212, 220, 224, 240], "highest_longitudinal_frequency_at_gamma_cm-1": 244, "frequencies_at_zone_boundary_cm-1": {"q = (0, 0, 1) ≡ (0, 1, 0)": [21, 25, 34, 64, 75, 81, 84, 91, 94, 102, 104, 108, 110, 113, 114, 115, 119, 123, 132, 137, 140, 147, 165, 187, 190, 191, 213, 224, 237, 240], "q = (1/2, 1/2, 0)": [37, 42, 48, 64, 71, 71, 84, 92, 95, 95, 100, 104, 104, 115, 117, 118, 119, 128, 138, 138, 143, 144, 163, 188, 190, 191, 213, 223, 231, 245], "q = (0, 1/2, 1/2)": [47, 47, 64, 64, 74, 74, 84, 84, 91, 91, 104, 104, 111, 111, 118, 118, 124, 124, 135, 135, 138, 138, 175, 175, 196, 196, 222, 222, 237, 237], "q = (1/2, 0, 1/2)": [52, 52, 64, 64, 68, 68, 82, 82, 95, 95, 96, 96, 107, 107, 122, 122, 124, 124, 135, 135, 145, 145, 175, 175, 196, 196, 225, 225, 233, 233]}, "dispersion_cm-1": {"(ζ, 0, 0)": {"ζ = 0": [0, 0, 0, 64, 80, 87, 87, 91, 94, 98, 104, 107, 108, 111, 112, 115, 118, 122, 133, 141, 147, 161, 164, 183, 191, 191, 212, 224, 231, 240], "ζ = 1/2*": [37, 38, 52, 60, 72, 77, 82, 85, 91, 100, 100, 104, 113, 113, 115, 117, 119, 128, 138, 140, 141, 145, 163, 189, 191, 191, 213, 225, 229, 245], "ζ = 1": [21, 25, 34, 64, 75, 81, 84, 91, 94, 102, 104, 108, 110, 113, 114, 115, 119, 123, 132, 137, 140, 147, 165, 187, 190, 191, 213, 224, 237, 240]}, "(0, ζ, 0)": {"ζ = 0": [0, 0, 0, 64, 80, 86, 87, 91, 94, 98, 105, 107, 108, 109, 111, 115, 118, 122, 133, 139, 141, 164, 164, 183, 191, 191, 212, 220, 238, 240], "ζ = 1/2*": [15, 19, 47, 48, 80, 83, 84, 91, 94, 99, 104, 104, 108, 112, 112, 117, 120, 123, 131, 137, 140, 156, 165, 186, 191, 191, 213, 222, 237, 240], "ζ = 1": [21, 25, 34, 64, 75, 81, 84, 91, 94, 102, 104, 108, 110, 113, 114, 115, 119, 123, 132, 137, 140, 147, 165, 187, 190, 191, 213, 224, 237, 240]}, "(0, 0, ζ)": {"ζ = 0": [0, 0, 0, 64, 80, 86, 87, 91, 94, 98, 104, 105, 107, 111, 115, 118, 118, 122, 133, 139, 141, 147, 164, 183, 191, 191, 220, 224, 240, 244], "ζ = 1/2*": [38, 45, 64, 66, 73, 81, 83, 86, 87, 93, 98, 105, 108, 112, 119, 121, 123, 127, 133, 136, 136, 137, 175, 176, 195, 196, 221, 225, 233, 240], "ζ = 1": [21, 25, 34, 64, 75, 81, 84, 91, 94, 102, 104, 108, 110, 113, 114, 115, 119, 123, 132, 137, 140, 147, 165, 187, 190, 191, 213, 224, 237, 240]}}, "density_of_states": {"bin_width_cm-1": 20, "percent_of_modes": [0, 3, 7, 10, 14, 18, 15, 6, 4, 9, 1, 10, 2]}, "mean_frequency_cm-1": 127, "mean_frequency_by_element_cm-1": {"K": 114, "Co": 167, "Se": 121}, "debye_temperature_of_the_mean_frequency_K": 244, "widest_gap_cm-1": 16, "branch_groups": [{"branches": 26, "range_cm-1": [0, 196], "kinetic_energy_percent": {"K": 46, "Se": 41, "Co": 13}}, {"branches": 4, "range_cm-1": [212, 245], "kinetic_energy_percent": {"Co": 63, "Se": 35}}], "zero_point_energy_meV_per_atom": 23.7, "vibrational_free_energy_meV_per_atom": {"50 K": 23, "100 K": 17, "200 K": -8, "298 K": -45, "600 K": -201, "1000 K": -467}, "vibrational_entropy_J_per_K_mol_atoms": {"50 K": 5.9, "100 K": 16.2, "200 K": 30.9, "298 K": 40.3, "600 K": 57.4, "1000 K": 70.1}, "isochoric_heat_capacity_J_per_K_mol_atoms": {"50 K": 10.6, "100 K": 18.7, "200 K": 23.0, "298 K": 24.0, "600 K": 24.7, "1000 K": 24.9}, "isochoric_specific_heat_at_298_K_J_per_g_K": 0.407, "mean_on_site_force_constant_N_per_m": {"K": 32, "Co": 113, "Se": 85}, "rms_displacement_along_one_axis_at_298_K_Å": {"K": 0.151, "Co": 0.123, "Se": 0.134}, "rms_displacement_along_one_axis_at_0_K_Å": {"K": 0.065, "Co": 0.049, "Se": 0.049}, "rms_displacement_by_axis_at_298_K_Å": {"K": {"a": 0.153, "b": 0.152, "c": 0.148}, "Co": {"a": 0.123, "b": 0.128, "c": 0.118}, "Se": {"a": 0.143, "b": 0.136, "c": 0.121}}}, "ground_state": {"method": "r²SCAN+rVV10", "program": "dft", "energy_above_hull_meV_per_atom": 0, "magnetic_order": "antiferromagnetic"}, "notes_on_the_results": {"notes": ["The zone's boundary is listed only where a wave doubles the cell. The softest mode there has 56% of its kinetic energy on Se, 22% on K and 22% on Co, and moves the atoms mostly along c.", "The forces are those of its calculated antiferromagnetic order at 0 K."]}, "run_times": {"this_property": ["r²SCAN+rVV10 single point, 42 runs (spin-polarised): from 17 s (10 atoms, 128 k-points) to 92 s (20 atoms, 64 k-points) on 16 vCPUs (AMD EPYC), summing to 40 min.", "PBEsol+U single point, 5 runs (10 atoms, spin-polarised): from 8 s (16 k-points, light settings) to 26 s (128 k-points) on 4 vCPUs (AMD EPYC), summing to 72 s.", "PBEsol+U search for the lowest filling of the orbitals, 2 runs (10 atoms, 16 k-points, spin-polarised, light settings): 10 to 27 s each on 4 vCPUs (AMD EPYC).", "PBEsol+U relaxation (10 atoms, 32 k-points, spin-polarised, 4 steps): 22 s on 4 vCPUs (AMD EPYC).", "PBEsol+U single point with band energies, 2 runs (10 atoms, 128 k-points, spin-polarised): 15 s (bands at 60 k-points) and 20 s (bands at 57 k-points) on 16 vCPUs (AMD EPYC).", "PBEsol+U single point with band energies (10 atoms, 128 k-points, bands at 30 k-points, spin-polarised): 39 s on 4 vCPUs (AMD EPYC).", "PBEsol+U DFPT permittivity and Born charges with their ground state (10 atoms, 48 k-points, further k-points of its own for the field's response, spin-polarised): 56 s on 16 vCPUs (AMD EPYC).", "phonopy, phonon spectrum and thermal properties from given force constants (10 atoms): 3 s on 4 vCPUs (AMD EPYC).", "phonopy, phonon density of states from given force constants (10 atoms): 3 s on 4 vCPUs (AMD EPYC).", "phonopy, phonon dispersion from given force constants (10 atoms): 1 s on 4 vCPUs (AMD EPYC).", "Together these used 11 vCPU-hours."]}}